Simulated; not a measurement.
{"formula": "CuPdCl4", "space_group": "P-1", "property": "band gap and magnetic moments under pressure", "method": {"name": "r²SCAN+rVV10, from cells of slightly less and more volume with the shape and atoms relaxed, at 0 K", "program": "dft", "known_error": "In our tests of r²SCAN on nine mostly stiff crystals without moments, the gap's dE/d ln V was on average 1.0 eV from the measured one and its dE/dP 7 meV per GPa, though a soft crystal's error per GPa can be many times that, and those tests say nothing of a magnet's slopes."}, "notes": ["Its molecules, chains or layers are only weakly bound to one another, so the modulus, and any slope per GPa, is rough.", "The remaining notes are on the crystal's structure and ground state.", "r²SCAN binds monovalent Cu in halides too weakly against divalent Cu and the metal, by 0.3 to 0.5 eV for each Cu atom in our tests against measurement. So it makes the real CuCl, CuBr and CuI unstable, and halides with less Cu too stable.", "Without a U, the gap in r²SCAN+rVV10 of a compound with moments on an open d shell can be several times too narrow.", "r²SCAN+rVV10 can choose the wrong magnetic order, or give one to a crystal that really has none."], "caution": "Some of these results are doubtful; see the notes after them.", "values": {"gap_slope_with_pressure_meV_per_GPa": -58.2, "gap_slope_with_log_volume_eV": 0.95, "least_direct_gap_slope_with_log_volume_eV": 0.88, "log_moment_slope_with_log_volume": 0.09, "hydrostatic_bulk_modulus_GPa": 16.4}, "structure": {"cell": {"a": 3.734, "b": 5.771, "c": 6.524, "alpha": 98.55, "beta": 105.73, "gamma": 95.49}, "sites": [["Cu", "1a", 0, 0, 0], ["Pd", "1b", 0, 0, 0.5], ["Cl", "2i", 0.1604, 0.2765, 0.3074], ["Cl", "2i", 0.334, 0.2242, 0.8327]], "relaxed_in": "r²SCAN+rVV10", "starting_structure": "a calculated one from the Alexandria database"}, "ground_state": {"method": "r²SCAN+rVV10", "program": "dft", "energy_above_hull_meV_per_atom": 15, "band_gap_eV": 0.7, "magnetic_order": "antiferromagnetic"}, "notes_on_the_results": {"notes": ["With 2% less and more volume (steps of 0.02 in ln V), and the shape and atoms relaxed, in the same magnetic order, the pressure changes by +0.36 and −0.30 GPa, which is a bulk modulus of 16.4 GPa. Each 1% of volume changes a by 0.44%, b by 0.51% and c by 0.09%, and the angles too.", "The r²SCAN+rVV10 gap changes by −19 meV when squeezed and by +19 meV when stretched, so dE/d ln V is 0.95 eV and dE/dP is −58.2 meV per GPa.", "The least direct gap changes by −18 meV when squeezed and by +17 meV when stretched, so its dE/d ln V is 0.88 eV and its dE/dP is −53.9 meV per GPa.", "The integral of the spin density's size, which is 0.18 μB per atom, changes by −0.18% when squeezed and by +0.17% when stretched, so d ln m/d ln V is 0.09.", "A slope of under 1 eV in the volume is within the method's error, so even its sign is unsure.", "The remaining notes are on the crystal's structure and ground state.", "The crystal's relaxation began in space group C2/m with 6 atoms in the primitive cell, and didn't keep that symmetry."]}, "run_times": {"this_property": ["r²SCAN+rVV10 relaxation in a fixed cell, 11 runs (12 atoms, 144 k-points, spin-polarised): from 25 s (1 step) to 77 s (3 steps) on 16 vCPUs (Intel Xeon), summing to 9.6 min.", "r²SCAN+rVV10 single point with band energies, 3 runs (12 atoms, 144 k-points, bands at 80 k-points, spin-polarised): 24 to 44 s each on 16 vCPUs (Intel Xeon), summing to 95 s.", "Together these used 3.0 vCPU-hours."]}}